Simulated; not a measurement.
{"formula": "Zr7Ta", "space_group": "Fm-3m", "property": "plasma frequency and Fermi velocity", "method": {"name": "r²SCAN", "program": "The DFT code and BoltzTraP2 26.3.1", "known_error": "In our tests on 28 metals, its plasma frequencies missed the measured ones by 13% in the median and were mostly too high, most of all in the magnets Fe and FeSn, at 1.7 and 2.6 times the measured."}, "notes": ["BoltzTraP2 interpolated the bands from 56 irreducible k-points. The sums over the Fermi surface are at 300 K, without spin–orbit coupling. The plasma frequency is Drude's, unscreened. All electrons are taken to have one mean free path λ, which isn't calculated. Correlations that make electrons heavier are left out."], "structure": {"cell": {"a": 8.965}, "sites": [["Zr", "4a", 0, 0, 0], ["Zr", "24d", 0, 0.25, 0.25], ["Ta", "4b", 0.5, 0.5, 0.5]], "relaxed_in": "r²SCAN", "starting_structure": "a calculated one from the Alexandria database"}, "values": {"plasma_frequency_eV": 6.24, "rms_fermi_velocity_1e5_m_per_s": 5.02, "resistivity_times_mean_free_path_1e-16_ohm_m2": 6.48}, "ground_state": {"method": "r²SCAN", "program": "dft", "energy_above_hull_meV_per_atom": 137, "magnetic_order": "none"}, "notes_on_the_results": {"notes": ["On their own k-mesh, these sums have 1.33 states per eV and atom at the Fermi level."]}, "run_times": {"this_property": ["r²SCAN single point with band energies, 2 runs (8 atoms, 6×6×6 k-mesh): 9 s (bands at 22 k-points) and 12 s (bands at 56 k-points) on 4 vCPUs (Intel Xeon).", "r²SCAN single point with band energies (8 atoms, 6×6×6 k-mesh, bands at 320 k-points): 16 s on 16 vCPUs (Intel Xeon).", "BoltzTraP2, band interpolation and Boltzmann transport, 2 runs (8 atoms, 11 bands): 8 s (22 irreducible k-points) and 8 s (56 irreducible k-points) on 4 vCPUs (AMD EPYC).", "Together these used 6.7 vCPU-minutes."]}}